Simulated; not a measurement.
{"formula": "ScSb3S6", "space_group": "P2_1/m", "property": "Seebeck coefficient against doping and temperature", "of": {"carriers": "electrons"}, "method": {"name": "Boltzmann equation at a constant relaxation time, on r²SCAN's bands with spin–orbit coupling and without rVV10", "program": "The DFT code and BoltzTraP2 26.3.1", "known_error": "In our tests on 18 doped crystals with gaps under 1 eV in r²SCAN, it missed 76 measured coefficients by 24 μV/K in the median, and nine in ten by under 100. Our checks add no k-points between the lines that a note describes, so a value can occasionally be off by several times what they show, above all where many bands cross near an edge, as in a supercell."}, "notes": ["Each mass is that of one parabolic band with as many electrons and the same conductivity or Seebeck coefficient. Those are of the electrons alone, and count the undoped crystal's own among them.", "The values without an axis are for grains of all orientations side by side. In so low a symmetry the axes are the conductivity's principal ones, which are found anew at each doping and temperature.", "While one sign of carrier conducts, the coefficient depends on how the relaxation time changes with energy, and not on its length. The second set of values has scattering in proportion to the density of states, which in doped crystals missed measurements by more, nearly always falling short, and sometimes had the wrong sign.", "The highest power factor is sought among the dopings of 10¹⁷ to 10²¹ per cm³ that give the coefficient the carriers' own sign, and leave the Fermi level within 0.5 eV of the gap.", "Doping only moves the Fermi level in the static crystal's bands, which is crude at 10²¹ per cm³. Phonon drag and polarons are left out, and whether the crystal can be so doped or so heated isn't calculated.", "The remaining notes are on the crystal's structure and ground state.", "Without spin–orbit coupling, a narrow gap in r²SCAN+rVV10 of a compound of Sb, Te, Hg or Tl can be too wide as well as too narrow."], "caution": "Some of these results are doubtful; see the notes after them.", "structure": {"cell": {"a": 10.998, "b": 3.721, "c": 11.532, "beta": 97.74}, "sites": [["Sc", "2e", 0.1814, 0.25, 0.0227], ["Sb", "2e", 0.3367, 0.25, 0.4043], ["Sb", "2e", 0.5734, 0.25, 0.1648], ["Sb", "2e", 0.9869, 0.25, 0.7122], ["S", "2e", 0.1138, 0.25, 0.4342], ["S", "2e", 0.2728, 0.25, 0.7954], ["S", "2e", 0.6306, 0.25, 0.4496], ["S", "2e", 0.6298, 0.25, 0.9667], ["S", "2e", 0.7981, 0.25, 0.8036], ["S", "2e", 0.9544, 0.25, 0.1003]], "relaxed_in": "r²SCAN+rVV10", "starting_structure": "a calculated one from the Alexandria database"}, "values": {"net_doping_per_cm3": [1e+18, 1e+19, 1e+20, 1e+21], "seebeck_coefficient_microvolt_per_K": {"300 K": [-504, -307, -122, -19], "600 K": [-575, -377, -183, -46], "900 K": [-498, -420, -227, -75]}, "seebeck_coefficient_with_scattering_by_density_of_states_microvolt_per_K": {"300 K": [-470, -276, -103, 31], "600 K": [-546, -348, -155, 20], "900 K": [-482, -383, -188, -4]}, "seebeck_coefficient_by_axis_microvolt_per_K": {"best conducting": {"300 K": [-508, -311, -126, -11], "600 K": [-580, -382, -188, -28], "900 K": [-566, -421, -225, -47]}, "second": {"300 K": [-500, -304, -118, -29], "600 K": [-572, -374, -181, -68], "900 K": [-439, -425, -235, -108]}, "third": {"300 K": [-496, -299, -110, -55], "600 K": [-556, -358, -161, -85], "900 K": [-322, -403, -214, -115]}}, "conductivity_over_relaxation_time_1e18_per_ohm_m_s": {"300 K": [0.039, 0.38, 3.5, 19], "600 K": [0.033, 0.33, 3.1, 18], "900 K": [0.034, 0.28, 2.6, 16]}, "conductivity_over_relaxation_time_by_axis_1e18_per_ohm_m_s": {"best conducting": {"300 K": [0.064, 0.63, 6.0, 35], "600 K": [0.057, 0.57, 5.4, 32], "900 K": [0.057, 0.49, 4.6, 27]}, "second": {"300 K": [0.04, 0.4, 3.6, 19], "600 K": [0.034, 0.33, 3.1, 19], "900 K": [0.036, 0.28, 2.7, 19]}, "third": {"300 K": [0.011, 0.11, 0.98, 2.7], "600 K": [0.0089, 0.088, 0.78, 3.3], "900 K": [0.0096, 0.069, 0.62, 3.5]}}, "undoped_seebeck_coefficient_microvolt_per_K": {"600 K": -142, "900 K": -89}, "undoped_seebeck_coefficient_with_scattering_by_density_of_states_microvolt_per_K": {"600 K": -247, "900 K": -138}, "undoped_seebeck_coefficient_by_axis_microvolt_per_K": {"best conducting": {"600 K": -489, "900 K": 91}, "second": {"600 K": 63, "900 K": -395}, "third": {"600 K": 307, "900 K": 262}}, "undoped_conductivity_over_relaxation_time_1e18_per_ohm_m_s": {"600 K": 0.00054, "900 K": 0.019}, "undoped_conductivity_over_relaxation_time_by_axis_1e18_per_ohm_m_s": {"best conducting": {"600 K": 0.00071, "900 K": 0.024}, "second": {"600 K": 0.00066, "900 K": 0.024}, "third": {"600 K": 0.00024, "900 K": 0.0082}}, "undoped_carriers_of_each_sign_per_cm3": {"600 K": 9400000000000000.0, "900 K": 3.8e+17}, "fermi_level_above_the_conduction_band_bottom_eV": {"300 K": [-0.09, -0.03, 0.05, 0.32], "600 K": [-0.23, -0.11, 0.02, 0.29], "900 K": [-0.39, -0.22, -0.02, 0.26]}, "conductivity_mass_in_electron_masses": {"300 K": [0.73, 0.74, 0.8, 1.5], "600 K": [0.85, 0.86, 0.91, 1.6], "900 K": [1.0, 1.0, 1.1, 1.7]}, "seebeck_mass_in_electron_masses": {"300 K": [1.1, 1.1, 0.99, 0.63], "600 K": [0.94, 0.94, 0.89, 0.76], "900 K": [0.89, 0.89, 0.87, 0.86]}, "highest_power_factor_over_relaxation_time_1e10_W_per_m_K2_s": {"300 K": 5.6, "600 K": 10, "900 K": 15}, "doping_at_that_power_factor_per_cm3": {"300 K": 6e+19, "600 K": 1e+20, "900 K": 2e+20}, "seebeck_coefficient_at_that_power_factor_microvolt_per_K": {"300 K": -166, "600 K": -174, "900 K": -175}, "gap_of_these_bands_eV": 0.97}, "ground_state": {"method": "r²SCAN+rVV10", "program": "dft", "energy_above_hull_meV_per_atom": 50, "magnetic_order": "none"}, "notes_on_the_results": {"notes": ["The undoped crystal's own electrons and holes change the coefficient by 10 μV/K or more up to 10¹⁸ per cm³ at 900 K, and the second set's often at heavier doping and lower temperature too. Those values hang on the gap, and on giving electrons and holes the same relaxation time. r²SCAN usually makes a gap too narrow. HSE06 gives these bands a gap of 1.38 eV.", "The bands have a gap of 0.97 eV, against a gap of 0.99 eV without spin–orbit coupling.", "Within 0.3 eV of their bottom, the conduction bands have minima at a point near k = (0.19, 0, 0.11) (2 valleys). Here k is in the reciprocal axes of the conventional cell. Valleys with a barrier of under 15 meV between them count as one. Where two bands cross, the interpolation can make the crossing look like a valley.", "The sums count the calculated bands' states within 1.2 eV of the band edges, with BoltzTraP2's limit on the Fermi function's argument (fd._FD_XMAX) set to 60. For the second set, our script finds the mean squared velocity at each energy in bins of 0.005 meV, on up to eight randomly shifted k-meshes.", "BoltzTraP2 interpolated the bands from 514 k-points that symmetry leaves distinct, and misses further points near the edges by about 1 meV. The crystal's lattice planes lie up to 11.4 Å apart, so each k-point near a band edge was put on a line of 12 across the zone, at right angles to those planes. As a check, the sums were repeated with lines of half as many, and with a Fourier series that is smoother from one line to the next, each time with other random shifts. That changes the given tables of Seebeck coefficients and conductivities by 3% or less, with a coefficient's size taken as at least 86 μV/K and at most 500.", "The undoped values hang on the gap, and the coefficient above all on the assumption that electrons and holes have the same relaxation time. At 600 K they hold only for a perfect crystal, since a real one's defects can outnumber so few carriers. At 300 K so few carriers cross the gap that they aren't given."]}, "run_times": {"this_property": ["r²SCAN single point (20 atoms, 24 k-points): 11 s on 4 vCPUs (AMD EPYC).", "r²SCAN single point (20 atoms, 90 k-points): 13 s on 16 vCPUs (AMD EPYC).", "r²SCAN single point with band energies, 2 runs (20 atoms, 24 k-points): 6 s (bands at 17 k-points) and 9 s (bands at 57 k-points) on 16 vCPUs (AMD EPYC).", "r²SCAN single point with band energies, 2 runs (20 atoms, 24 k-points, bands at 11 k-points): 12 to 13 s each on 4 vCPUs (AMD EPYC).", "r²SCAN+SOC single point with band energies, 3 runs (20 atoms, 24 k-points): from 25 s (bands at 30 k-points) to 67 s (bands at 100 k-points) on 16 vCPUs (AMD EPYC), summing to 2.3 min.", "r²SCAN+SOC single point with band energies, 2 runs (20 atoms, 24 k-points): 4.1 min (bands at 167 k-points) and 6.5 min (bands at 168 k-points) on 16 vCPUs (Intel Xeon).", "BoltzTraP2, band interpolation and Boltzmann transport, 3 runs (20 atoms, 16 bands): from 8 s to 13 s (both of those: 514 irreducible k-points) on 4 vCPUs (AMD EPYC), summing to 31 s.", "BoltzTraP2, band interpolation and search for valleys (20 atoms, 16 bands, 185 irreducible k-points): 3 s on 4 vCPUs (AMD EPYC).", "Together these used 3.7 vCPU-hours."]}}